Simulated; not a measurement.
{"formula": "MnCo3Ga4", "space_group": "P4/mmm", "property": "plasma frequency and Fermi velocity", "method": {"name": "r²SCAN", "program": "The DFT code and BoltzTraP2 26.3.1", "known_error": "In our tests on 28 metals, its plasma frequencies missed the measured ones by 13% in the median and were mostly too high, most of all in the magnets Fe and FeSn, at 1.7 and 2.6 times the measured."}, "notes": ["BoltzTraP2 interpolated the bands from 207 irreducible k-points. The sums over the Fermi surface are at 300 K, without spin–orbit coupling. The plasma frequency is Drude's, unscreened. All electrons are taken to have one mean free path λ, which isn't calculated. Correlations that make electrons heavier are left out.", "These are the figures of the magnetic order that is given, and can change much with that order.", "The remaining notes are on the crystal's structure and ground state.", "r²SCAN puts the magnetic metals Cr, Fe and Co too low in energy beside many of their compounds, so one that has been made can seem unstable, most of all where that element is among its competing phases.", "r²SCAN can give a metal moments that are too large, or that the real one lacks, and can choose the wrong order."], "structure": {"cell": {"a": 2.887, "c": 11.696}, "sites": [["Mn", "1a", 0, 0, 0], ["Co", "1b", 0, 0, 0.5], ["Co", "2g", 0, 0, 0.2593], ["Ga", "2h", 0.5, 0.5, 0.1417], ["Ga", "2h", 0.5, 0.5, 0.3801]], "relaxed_in": "r²SCAN", "starting_structure": "a calculated one from the Alexandria database"}, "values": {"plasma_frequency_eV": 4.08, "rms_fermi_velocity_1e5_m_per_s": 4.64, "resistivity_times_mean_free_path_1e-16_ohm_m2": 14.5, "lowest_plasma_frequency_eV": 2.96, "highest_plasma_frequency_eV": 4.54, "resistivity_times_mean_free_path_along_best_axis_1e-16_ohm_m2": 11.6, "resistivity_times_mean_free_path_along_worst_axis_1e-16_ohm_m2": 28.6, "spin_polarisation_of_current_percent": 3}, "ground_state": {"method": "r²SCAN", "program": "dft", "energy_above_hull_meV_per_atom": 39, "magnetic_order": "ferrimagnetic"}, "notes_on_the_results": {"notes": ["The plasma frequency is 4.54 eV in the ab plane and 2.96 along c, with a root mean square of 4.08.", "The resistivity times λ is 11.6 × 10⁻¹⁶ Ω m² in the ab plane and 28.6 along c, with a harmonic mean of 14.5.", "The mean plasma frequency is 2.93 eV for the majority spin and 2.84 eV for the minority spin, which add in squares. In these sums the two spins have 0.15 and 0.21 states per eV and atom, with root-mean-square velocities of 5.19 and 4.21 × 10⁵ m/s. With one relaxation time, the current's spin polarisation is 3%, in favour of the majority spin."]}, "run_times": {"this_property": ["r²SCAN single point with band energies, 3 runs (8 atoms, 1,024 k-points, spin-polarised): from 13 s (bands at 90 k-points) to 21 s (bands at 320 k-points) on 16 vCPUs (AMD EPYC), summing to 51 s.", "BoltzTraP2, band interpolation and Boltzmann transport, 2 runs (8 atoms, 13 bands): 11 s (90 irreducible k-points) and 12 s (207 irreducible k-points) on 4 vCPUs (AMD EPYC).", "Together these used 15 vCPU-minutes."]}}